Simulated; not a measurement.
{"material": "amorphous SiO₂/largely crystalline HfO₂ with an oxide layer of 75% Ta and 25% Gd", "family": "dipole layers between amorphous silica and largely crystalline hafnia", "design": {"dopant": "Gd", "codopant": "Ta", "share": 75}, "added_cations_1e14_per_cm2": {"Gd": 1.81, "Ta": 5.44}, "method": "Learned potentials made this structure. NEP89 quenched the two films, and PET-MAD relaxed them, and then, with every mass set to 25 u, melted the middle of the stack at 5000 K, held it at 3200 K for 4.5 ps, cooled it to 1400 K in 9 ps and then to 100 K, and relaxed it. r²SCAN in VASP at 420 eV (PAW, Γ point, dipole correction) then relaxed it for up to 12 steps, towards 0.12 eV/Å. Atoms tagged 0 stayed where the potentials put them, and those tagged 2 moved as one body. A threshold shift is the vacuum step of a blank, which is the same stack with a layer of HfO₂, less this stack's. The learned potential is poor for open 4f shells, so it melted Y in place of Gd, and only the DFT relaxation tells the two apart. There Gd is trivalent, with its 4f electrons held in the core, so their levels are left out of the gap. Our DFT code has no PAW file of Eu, Gd or Yb with 4f in the core, so VASP calculated these cells. The undoped ones are our DFT code's.", "check_against_measurements": "This method missed its check: for six elements, differences between mean shifts were 0.32 V off, where 0.25 was allowed and predicting no change gives 0.44. That supports a large change's direction, and not its size. The other quantities are unchecked. Measured with Gd alone, in other stacks: about −0.35 V from a cap of unknown dose, though +0.11 V without the gate's silicon overlayer (Caraveo-Frescas et al., Applied Physics Letters, 2012).", "limits": "There is no silicon channel, gate metal or fixed charge, and the layer was put at the interface by hand. The potentials have no explicit long-range electrostatics. PET-MAD's energies favour large dipoles more than r²SCAN's do, so it probably exaggerates differences between layers. The slab's free faces can set its gap. The melt's height is fixed by an assumed volume for each oxide, which the added thickness mostly repeats.", "note": "This is one small glass. Its step scatters from glass to glass by 0.6 to 1.2 V, depending on the layer, so only the mean of many is a prediction. A state's shares are of its weight inside VASP's PAW spheres, and another division would give other shares.", "zero_of_the_shifts": "The blank only adds HfO₂ to HfO₂, which should shift nothing, yet its vacuum step lies 0.26 ± 0.05 V from that of the stack with no layer, for an unknown cause. So the zero of these shifts is unsure by about that much, and those from the blank were mostly more negative than the measured ones. This layer's mean shift is negative from the blank and positive from the stack with no layer, so the calculation doesn't show which way it moves a threshold.", "threshold_shift_of_all_cells_V": {"mean": -0.2, "standard_error": 0.069, "cells": 125, "mean_from_the_stack_with_no_layer": 0.067}, "r2SCAN": {"vacuum_step_hafnia_less_silica_eV": -0.42, "slab_gap_eV": 2.944, "highest_filled_state_shares": {"O": 0.93, "Si": 0.0, "Hf": 0.07, "Gd": 0.0, "Ta": 0.0}, "lowest_empty_state_shares": {"O": 0.17, "Si": 0.03, "Hf": 0.0, "Gd": 0.0, "Ta": 0.81}, "threshold_shift_V": -1.124, "largest_force_left_eV_per_angstrom": 0.12, "dopants": {"Gd": {"effective_coordination_number": 4.51, "oxygen_bond_angstrom": 2.262, "share_of_its_oxygens_on_Si": 0.22, "share_of_its_oxygens_on_Hf": 0.56}, "Ta": {"effective_coordination_number": 4.99, "oxygen_bond_angstrom": 1.949, "share_of_its_oxygens_on_Si": 0.36, "share_of_its_oxygens_on_Hf": 0.46}}, "Si_O_Si_bridges": 44, "oxygens_on_one_Si": 9, "O_O_bonds": 0}, "structure_from_the_learned_potentials": {"cell_angstrom": [10.5, 10.5, 30.0], "elements": "O Si Si Si O O O Si O O O O O O O Si O O Si Si O O Si O O Si O O Si O Si O Si O Si O O O Si O O O O O Si Si O O O Si O O O O Si O O Si O O O O O Si O Si O Si Si Si O O O O O Hf O Hf O O Hf Hf Hf Hf Hf O O O Hf O O O O Hf O Hf O O O O O O O O O O O O O Hf O Hf Hf O Hf Hf O O O O Hf Hf O O O Hf O O Hf O Hf Hf Hf O O O Hf O O O O Hf O O O O Gd O O O O O Ta Gd O O O Ta Ta O O O O O O O Ta Ta Ta O", "tags": "11101010011010101100010010001110100001111110111101101010100001010011101011112111111121212122222122121222122212212221111121112221112222112212212111111111111111111111111111", "positions_angstrom": [[9.631, 7.897, 10.873], [6.408, 9.859, 10.451], [2.887, 7.053, 14.278], [6.634, 8.382, 7.645], [6.34, 3.976, 11.43], [3.826, 2.789, 8.96], [7.865, 10.42, 10.755], [9.465, 2.589, 8.413], [0.504, 2.255, 7.949], [8.381, 8.386, 12.96], [1.354, 8.968, 10.206], [0.215, 10.23, 7.906], [5.682, 8.841, 11.53], [9.564, 5.928, 6.225], [5.371, 0.653, 10.418], [0.152, 10.073, 6.271], [9.99, 2.394, 12.076], [6.998, 3.528, 14.024], [8.408, 1.641, 5.976], [4.251, 2.934, 7.42], [5.741, 6.997, 7.647], [3.454, 10.426, 12.047], [5.97, 5.375, 7.568], [7.142, 5.053, 6.504], [7.236, 6.402, 11.22], [5.689, 0.572, 6.238], [8.088, 7.968, 7.102], [10.138, 7.206, 8.536], [10.335, 3.76, 11.206], [2.646, 6.31, 12.859], [7.283, 4.923, 10.49], [8.391, 1.663, 7.611], [2.774, 3.347, 10.155], [6.766, 9.087, 9.087], [2.854, 0.858, 6.284], [1.548, 0.157, 5.612], [4.211, 0.313, 5.568], [1.326, 0.913, 10.147], [0.408, 7.664, 9.898], [8.418, 5.841, 13.537], [3.151, 4.769, 10.835], [0.728, 8.827, 12.754], [1.097, 3.49, 10.1], [4.683, 4.481, 7.121], [9.699, 8.851, 12.159], [5.279, 8.667, 13.113], [6.152, 7.318, 13.543], [9.198, 2.022, 9.886], [3.076, 2.492, 6.359], [6.549, 2.914, 12.625], [1.372, 6.48, 10.378], [6.43, 4.784, 9.004], [9.899, 10.497, 11.813], [9.149, 4.119, 8.016], [7.566, 6.931, 12.746], [2.651, 0.53, 7.894], [3.804, 8.367, 13.786], [9.586, 7.378, 7.002], [9.504, 0.503, 5.577], [8.792, 3.213, 5.577], [6.974, 1.133, 5.387], [3.203, 2.268, 11.272], [6.045, 9.573, 6.732], [4.363, 1.203, 11.544], [5.433, 1.809, 7.274], [8.686, 4.574, 6.522], [7.601, 1.859, 12.107], [8.805, 1.208, 11.251], [1.962, 5.607, 11.595], [1.196, 0.878, 8.528], [8.902, 4.469, 10.67], [10.424, 8.464, 6.105], [0.156, 7.15, 18.987], [6.839, 5.335, 19.844], [3.799, 5.421, 20.199], [10.301, 8.759, 20.42], [10.239, 1.228, 22.798], [5.226, 6.696, 19.539], [4.235, 3.446, 15.611], [1.912, 6.114, 17.499], [3.14, 3.49, 20.425], [8.568, 6.348, 18.996], [10.371, 3.287, 20.304], [4.981, 1.118, 18.13], [6.739, 5.007, 24.186], [1.488, 7.234, 15.078], [4.99, 8.959, 24.551], [4.953, 8.0, 20.992], [4.991, 7.591, 23.08], [6.657, 8.773, 15.957], [3.235, 3.757, 22.6], [6.739, 6.475, 22.792], [10.242, 3.756, 22.603], [10.239, 5.006, 24.189], [3.237, 1.227, 22.795], [5.717, 6.937, 16.254], [4.986, 3.71, 24.551], [1.492, 8.956, 24.552], [0.315, 1.551, 15.981], [10.238, 6.475, 22.796], [1.554, 2.326, 20.98], [1.491, 3.709, 24.563], [1.488, 0.898, 24.613], [8.489, 0.902, 24.612], [8.989, 7.574, 17.322], [8.485, 6.154, 24.61], [6.746, 3.754, 22.603], [4.99, 0.9, 24.605], [9.866, 5.467, 16.166], [4.99, 2.341, 23.079], [6.746, 9.004, 22.597], [10.296, 3.496, 17.002], [1.488, 7.59, 23.077], [1.488, 6.152, 24.61], [8.49, 7.593, 23.078], [2.049, 6.439, 19.515], [3.324, 0.808, 16.82], [6.71, 7.374, 18.26], [8.714, 7.373, 20.705], [8.411, 3.266, 16.426], [10.239, 10.253, 24.183], [3.277, 9.295, 20.463], [1.382, 9.897, 19.794], [4.7, 5.846, 17.646], [3.241, 6.476, 22.796], [6.741, 10.256, 24.182], [10.241, 9.005, 22.596], [8.699, 0.679, 14.184], [6.745, 3.396, 20.333], [1.642, 7.736, 21.014], [1.488, 2.343, 23.087], [8.491, 2.345, 23.084], [3.238, 10.252, 24.182], [8.494, 3.71, 24.561], [3.47, 7.895, 19.006], [3.793, 0.513, 19.625], [3.238, 5.005, 24.187], [6.743, 1.227, 22.792], [3.434, 3.404, 18.374], [4.991, 6.152, 24.613], [8.492, 8.959, 24.553], [7.794, 9.247, 17.966], [3.238, 9.004, 22.595], [0.293, 2.304, 18.585], [8.521, 2.63, 20.893], [4.948, 2.747, 20.979], [1.352, 0.434, 17.811], [6.066, 10.061, 18.423], [9.964, 3.495, 14.414], [1.665, 3.884, 16.298], [0.67, 4.777, 12.172], [5.885, 1.151, 15.957], [10.304, 1.689, 14.186], [3.972, 1.46, 14.897], [7.016, 5.632, 15.923], [1.413, 0.974, 13.367], [0.806, 8.984, 16.961], [8.332, 4.57, 15.052], [0.436, 7.202, 16.764], [8.369, 0.078, 16.652], [9.097, 9.821, 19.332], [9.467, 4.535, 18.853], [6.269, 2.511, 18.684], [5.792, 10.04, 13.816], [1.349, 4.708, 20.225], [5.142, 1.998, 12.798], [3.336, 4.514, 16.807], [7.159, 0.008, 15.236], [1.554, 10.272, 11.685], [3.918, 6.284, 15.315]]}, "structure_after_r2SCAN": {"cell_angstrom": [10.5, 10.5, 30.0], "elements": "O Si Si Si O O O Si O O O O O O O Si O O Si Si O O Si O O Si O O Si O Si O Si O Si O O O Si O O O O O Si Si O O O Si O O O O Si O O Si O O O O O Si O Si O Si Si Si O O O O O Hf O Hf O O Hf Hf Hf Hf Hf O O O Hf O O O O Hf O Hf O O O O O O O O O O O O O Hf O Hf Hf O Hf Hf O O O O Hf Hf O O O Hf O O Hf O Hf Hf Hf O O O Hf O O O O Hf O O O O Gd O O O O O Ta Gd O O O Ta Ta O O O O O O O Ta Ta Ta O", "tags": "11101010011010101100010010001110100001111110111101101010100001010011101011112111111121212122222122121222122212212221111121112221112222112212212111111111111111111111111111", "positions_angstrom": [[9.664, 7.908, 10.86], [6.456, 9.838, 10.466], [3.012, 6.949, 14.237], [6.634, 8.382, 7.645], [6.363, 3.986, 11.436], [3.826, 2.789, 8.96], [7.921, 10.357, 10.81], [9.465, 2.589, 8.413], [0.504, 2.255, 7.949], [8.452, 8.34, 12.987], [1.423, 8.922, 10.186], [0.215, 10.23, 7.906], [5.729, 8.813, 11.532], [9.564, 5.928, 6.225], [5.428, 0.634, 10.389], [0.152, 10.073, 6.271], [10.042, 2.36, 12.05], [7.103, 3.473, 14.002], [8.408, 1.641, 5.976], [4.251, 2.934, 7.42], [5.741, 6.997, 7.647], [3.537, 10.403, 12.04], [5.97, 5.375, 7.568], [7.142, 5.053, 6.504], [7.3, 6.392, 11.208], [5.689, 0.572, 6.238], [8.088, 7.968, 7.102], [10.138, 7.206, 8.536], [10.369, 3.74, 11.202], [2.754, 6.262, 12.798], [7.308, 4.909, 10.485], [8.391, 1.663, 7.611], [2.791, 3.32, 10.155], [6.766, 9.087, 9.087], [2.854, 0.858, 6.284], [1.548, 0.157, 5.612], [4.211, 0.313, 5.568], [1.353, 0.878, 10.138], [0.434, 7.647, 9.887], [8.518, 5.77, 13.498], [3.181, 4.753, 10.782], [0.779, 8.804, 12.742], [1.121, 3.453, 10.093], [4.683, 4.481, 7.121], [9.742, 8.841, 12.161], [5.352, 8.614, 13.113], [6.23, 7.261, 13.53], [9.228, 1.968, 9.863], [3.076, 2.492, 6.359], [6.606, 2.897, 12.606], [1.368, 6.44, 10.36], [6.43, 4.784, 9.004], [9.971, 10.48, 11.808], [9.149, 4.119, 8.016], [7.654, 6.877, 12.747], [2.651, 0.53, 7.894], [3.873, 8.309, 13.771], [9.586, 7.378, 7.002], [9.504, 0.503, 5.577], [8.792, 3.213, 5.577], [6.974, 1.133, 5.387], [3.239, 2.236, 11.261], [6.045, 9.573, 6.732], [4.422, 1.191, 11.514], [5.433, 1.809, 7.274], [8.686, 4.574, 6.522], [7.65, 1.864, 12.043], [8.865, 1.18, 11.249], [2.002, 5.583, 11.565], [1.196, 0.878, 8.528], [8.927, 4.426, 10.656], [10.424, 8.464, 6.105], [0.379, 6.918, 18.889], [7.064, 5.109, 19.722], [4.021, 5.173, 20.071], [10.534, 8.508, 20.322], [10.501, 0.958, 22.666], [5.441, 6.437, 19.43], [4.295, 3.24, 15.446], [2.129, 5.944, 17.387], [3.393, 3.254, 20.331], [8.755, 6.133, 18.898], [10.61, 3.077, 20.235], [5.171, 0.957, 18.055], [7.001, 4.737, 24.054], [1.602, 7.107, 15.011], [5.252, 8.689, 24.418], [5.187, 7.733, 20.874], [5.252, 7.321, 22.948], [6.778, 8.632, 15.915], [3.497, 3.486, 22.468], [7.001, 6.204, 22.66], [10.504, 3.486, 22.471], [10.5, 4.735, 24.057], [3.499, 0.957, 22.663], [5.844, 6.813, 16.205], [5.248, 3.44, 24.419], [1.754, 8.685, 24.42], [0.411, 1.39, 15.935], [10.5, 6.205, 22.664], [1.799, 2.097, 20.859], [1.753, 3.439, 24.431], [1.75, 0.628, 24.481], [8.751, 0.632, 24.48], [9.168, 7.433, 17.287], [8.747, 5.883, 24.478], [7.008, 3.484, 22.471], [5.252, 0.63, 24.473], [10.002, 5.315, 16.16], [5.252, 2.071, 22.947], [7.008, 8.734, 22.465], [10.415, 3.308, 16.982], [1.75, 7.32, 22.945], [1.75, 5.882, 24.478], [8.752, 7.322, 22.946], [2.281, 6.199, 19.398], [3.533, 0.582, 16.745], [6.877, 7.202, 18.175], [8.954, 7.105, 20.61], [8.53, 3.13, 16.368], [10.501, 9.982, 24.051], [3.518, 9.039, 20.355], [1.606, 9.64, 19.76], [4.887, 5.606, 17.541], [3.503, 6.206, 22.664], [7.003, 9.986, 24.05], [10.503, 8.735, 22.464], [8.77, 0.609, 14.136], [7.007, 3.166, 20.236], [1.886, 7.466, 20.895], [1.75, 2.073, 22.954], [8.753, 2.075, 22.952], [3.5, 9.982, 24.05], [8.756, 3.44, 24.429], [3.703, 7.657, 18.896], [3.941, 0.28, 19.497], [3.5, 4.734, 24.055], [7.005, 0.956, 22.66], [3.714, 3.107, 18.267], [5.253, 5.882, 24.481], [8.754, 8.689, 24.421], [7.964, 9.075, 17.945], [3.5, 8.734, 22.463], [0.439, 2.094, 18.522], [8.767, 2.39, 20.793], [5.202, 2.505, 20.857], [1.609, 0.271, 17.829], [6.243, 9.895, 18.365], [10.129, 3.412, 14.394], [1.79, 3.677, 16.361], [0.719, 4.753, 12.162], [6.048, 1.049, 15.95], [10.405, 1.596, 14.159], [4.082, 1.159, 14.779], [7.171, 5.549, 15.884], [1.53, 0.919, 13.339], [0.999, 8.824, 16.96], [8.474, 4.475, 15.032], [0.611, 7.047, 16.728], [8.54, -0.099, 16.623], [9.289, 9.577, 19.304], [9.67, 4.335, 18.807], [6.535, 2.279, 18.608], [5.818, 9.994, 13.836], [1.606, 4.458, 20.07], [5.216, 1.972, 12.749], [3.514, 4.281, 16.733], [7.299, -0.114, 15.236], [1.63, 10.233, 11.666], [4.062, 6.164, 15.23]]}, "run_times": ["melt and quench of 2 cells with the learned potential PET-MAD, 64 runs (170 atoms): 2,797 to 6,468 s each on 4 vCPUs (AMD EPYC, Intel Xeon).", "r²SCAN relaxation in VASP, 127 runs (170 atoms): 1,144 to 11,300 s each on 16 vCPUs (AMD EPYC, Intel Xeon).", "HSE06 single point in VASP, 4 runs (170 atoms): 1,618 to 2,633 s each on 16 vCPUs (AMD EPYC)."]}